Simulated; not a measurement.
{"stack_from_the_bottom_up": "Mo(110) | 3 atomic planes of N-terminated TiN(111) | Mo(110)", "subject": "The electrical resistance and the adhesion of a thin crystalline layer between two conductors, as at the floor of a via in a chip's wiring.", "series": ["Conductors on both sides of 3 atomic planes of N-terminated TiN(111) (what changes is the conductor, and with it the match of the lattices)", "Mo(110) | 3 atomic planes of N-terminated TiN(111) | another conductor (what changes is that conductor, and with it the match of the lattices)", "Films of N-terminated TiN(111) between two crystals of Mo(110) (what changes is the film's thickness)"], "method": {"structure": "Plane-wave PAW r²SCAN in our DFT code, at 0 K, with a smooth cutoff centred on 510 eV and no spin–orbit coupling. The slab has 125 atoms and 70 Å², with vacuum beyond it and a dipole correction. Its crystals share one plane lattice, at which each bulk was relaxed along the normal. Each lead's outer planes keep that bulk's spacing, and the upper ones move as one block. The rest was relaxed with 12 k-points in the plane and 0.2 eV of Gaussian smearing, without spin.", "search": "The learned potentials PET-MAD-XS and PET-MAD proposed forms, in 585 relaxations and short anneals. Those varied each crystal's translation and twin, and the number of each lead's atoms at its face (by whole formula units), which come from or go to its bulk. 2 of 2 independent searches ended within 0.01 J/m² of PET-MAD's lowest. r²SCAN relaxed 1 form, and the lowest that kept both leads' crystals whole is given. The faces, their terminations and orientation, and the repeat were chosen, and not searched. The interfaces were kept sharp, so mixing and reaction weren't tried.", "resistance": "Landauer transmission at zero bias between two semi-infinite perfect crystals, from plane-wave PAW DFT in our DFT code, in r²SCAN, PBEsol and LAK (the meta-GGA of Lebeda, Aschebrock and Kümmel), all on one structure. The junction's potential comes from a slab of 225 atoms, with about 15 Å or more of each crystal, k-points that span 38 Å or more, a Gaussian smearing of 0.1 eV and no search for lower electronic states. Each crystal's potential comes from a bulk run of its own. The plane waves fade out smoothly around 510 eV in r²SCAN, 480 eV in PBEsol and 570 eV in LAK. The conductance per area, G, is averaged over the electrons' energies at 300 K, with the atoms at rest, and is summed over 74 inequivalent k-points in r²SCAN, on a fixed mesh of 18×8. With G₁ and G₂ the perfect crystals' ballistic conductances, the specific resistance is 1/G − (1/G₁ + 1/G₂)/2, a formula that takes the arriving electrons' directions to be randomised. 1 fΩ m² is 10⁻¹⁵ Ω m².", "adhesion": "The work of adhesion parts two materials. A bare lead is left with a perfect, pure face, for which any atoms come from or go to its bulk, and a film stays on its other side. The stack has the same layers from both ends, so only its upper side was parted. Each half keeps the stack's plane lattice, and was shaken and relaxed by r²SCAN, with no search for reconstructions. The energies are single points with 26 k-points and 0.15 eV of smearing, extrapolated to none, each with a search for lower electronic states, which tries other magnetic orders in r²SCAN only. PBEsol and RPBE use r²SCAN's structures, scaled evenly to their own mean volume of the two leads."}, "checks_and_errors": {"resistance": "This method missed its lab check. On sharp joins of 27 pairs of elemental metals, the main method differed from the resistances measured in cold, mostly sputtered multilayers by a factor of 1.8 on average, with 16 too high, and several off by over threefold. A magnet counted by a quarter of the sum of its two spins' resistances. Without the 4 pairs that mix most in those samples the mean factor was 1.6. Where two pairs' measurements differ by over 75%, it ordered them rightly 83% of the time. Through a layer of h-BN it was many orders of magnitude under the one measurement, whose transferred sheet may not have been in clean contact. We found no usable measurement for a conducting liner, a residue or a compound's join. As a second code, SIESTA with TBtrans repeated 88 of our smaller junctions in PBEsol, on the same structures and by the same formula. Of those, 53 had a liner or residue, and 81 were drawn at random. It gave no result on 2 more. It hadn't finished 2 more. Our DFT code's whole resistance differed from SIESTA's by a median 1.9%, and by at most 17%.", "adhesion": "Works of adhesion missed our lab check, on 12 similar pairs, nearly all with Cu. Clean cells at 0 K differed from the measurements, most of which were made hot, by 99% of their size on average (10 too high).", "our_tests_of_these_stacks": "In 12 stacks, longer leads with refined k-points moved the resistance by under 4%, but by 9% through graphene. In eight, denser k-points moved the work by under 1%. Relaxing 4 Å more of each lead moved the work by up to 3%, and the resistance by up to 4% in six joins and by 5, 9 and 21% through three crystalline films. In 11 such stacks drawn at random, a search of twice the effort from another seed found a form over 0.01 J/m² lower once, by 0.08 J/m². The match matters more: Mo(001) | TiN(001) | Mo(001) had about three times the resistance and twice the adhesion with Mo[100] along TiN[110], atom for atom, as with their cube axes aligned, at 8:9 cells.", "limits": "The film has no vacancies or grain boundaries, and its atoms are at rest, so it lacks a real film's own resistivity, and its resistance needn't rise with its thickness. A real liner is often amorphous, off its formula or oxidised. A small repeat has no widely spaced misfit dislocations, and fixes the crystals' orientation and strain."}, "layers_in_r²SCAN": {"lower Mo": {"crystal": "bcc", "surface_cells": 10, "principal_strains_in_the_plane_percent": [0.2, -0.4], "strain_along_the_normal_percent": 0.1}, "TiN": {"crystal": "rock salt", "surface_cells": 9, "principal_strains_in_the_plane_percent": [0.9, -0.5], "height_from_its_lowest_atom_to_its_highest_A": 2.52, "mean_and_largest_distance_of_an_atom_from_its_crystal's_site_A": [0.08, 0.13], "least_angle_between_its_closest_rows_of_metal_atoms_and_those_of_the_crystal_below_deg": 0}, "upper Mo": {"crystal": "bcc", "surface_cells": 10, "principal_strains_in_the_plane_percent": [0.2, -0.4], "strain_along_the_normal_percent": 0.1, "least_angle_between_its_closest_rows_of_metal_atoms_and_those_of_the_crystal_below_deg": 0}, "atoms_added_to_the_lower_and_the_upper_lead's_perfect_face": [-1, -1]}, "resistance": {"by_method": {"r²SCAN": {"specific_resistance_fOhm_m2": 2.34, "conductance_per_fOhm_m2": 0.3106, "perfect_crystal's_ballistic_conductance_per_fOhm_m2": 1.14, "percent_of_channels_reflected": 72.8, "change_in_the_resistance_on_every_other_k_point_percent": -0.8}, "PBEsol": {"specific_resistance_fOhm_m2": 2.24, "conductance_per_fOhm_m2": 0.325, "perfect_crystal's_ballistic_conductance_per_fOhm_m2": 1.19, "percent_of_channels_reflected": 72.7, "change_in_the_resistance_on_every_other_k_point_percent": -0.8}, "LAK": {"specific_resistance_fOhm_m2": 2.44, "conductance_per_fOhm_m2": 0.2991, "perfect_crystal's_ballistic_conductance_per_fOhm_m2": 1.11, "percent_of_channels_reflected": 72.9, "change_in_the_resistance_on_every_other_k_point_percent": -1.3}}, "range_across_methods_as_percent_of_their_mean": 8.6, "what_it_adds_to_a_via_of_10_by_10_nm_in_r²SCAN_ohm": 23.4}, "adhesion": {"TiN | upper Mo": {"work_of_adhesion_J_m2": {"r²SCAN": 4.57, "PBEsol": 5.46, "RPBE": 3.78}, "work_functions_of_the_parted_faces_in_r²SCAN_eV": {"lower half": 6.86, "upper half": 4.54}}}, "with_copper_for_comparison": {"Cu(111) | 3 atomic planes of N-terminated TiN(111) | Cu(111)": {"specific_resistance_fOhm_m2": {"r²SCAN": 2.14, "PBEsol": 1.83, "LAK": 2.37}, "work_of_adhesion_J_m2": {"r²SCAN": 3.61, "PBEsol": 3.61, "RPBE": 2.35}}}, "bonds_and_charges_in_r²SCAN": {"lower Mo | TiN": {"spacing_of_the_two_first_layers_A": 1.25, "their_ranges_of_heights_A": [0.05, 0.12], "pairs_of_the_two_materials": {"Mo-N": {"shortest_A": 2.07, "within_2.59_A": {"per_nm2": 38.5, "mean_A": 2.14}}, "Mo-Ti": {"shortest_A": 2.86, "within_3.48_A": {"per_nm2": 38.5, "mean_A": 3.0}}}, "atoms_at_the_interface": {"lower Mo": {"Mo": {"atoms": 9, "mean_bader_charge_e": 0.73}}, "TiN": {"N": {"atoms": 9, "mean_bader_charge_e": -1.67}}}}, "TiN | upper Mo": {"spacing_of_the_two_first_layers_A": 1.25, "their_ranges_of_heights_A": [0.12, 0.05], "pairs_of_the_two_materials": {"N-Mo": {"shortest_A": 2.07, "within_2.59_A": {"per_nm2": 38.5, "mean_A": 2.14}}, "Ti-Mo": {"shortest_A": 2.86, "within_3.48_A": {"per_nm2": 38.5, "mean_A": 3.0}}}, "atoms_at_the_interface": {"TiN": {"N": {"atoms": 9, "mean_bader_charge_e": -1.67}}, "upper Mo": {"Mo": {"atoms": 9, "mean_bader_charge_e": 0.73}}}}, "the leads' deeper relaxed planes": {"lower Mo": {"Mo": {"atoms": 20, "mean_bader_charge_e": 0.02}}, "upper Mo": {"Mo": {"atoms": 20, "mean_bader_charge_e": 0.02}}}, "net_bader_charge_e_per_nm2": {"lower Mo": 9.5, "TiN": -19.1, "upper Mo": 9.5}}, "structure": {"about": "The relaxed slab. Its first 20 atoms and its next 20 are perfect crystal, which the lower and the upper lead continue.", "cell_A": [[5.2111, 0.0, 0.0], [-2.4472, 13.4455, 0.0], [0.0, 0.0, 37.0]], "atoms_A": [["Mo", -1.958, 10.756, 8.73], ["Mo", 0.403, 12.101, 8.73], ["Mo", 0.0, 0.0, 8.73], ["Mo", 2.361, 1.345, 8.73], ["Mo", -0.489, 2.689, 8.73], ["Mo", 1.871, 4.034, 8.73], ["Mo", -0.979, 5.378, 8.73], ["Mo", 1.382, 6.723, 8.73], ["Mo", -1.468, 8.067, 8.73], ["Mo", 0.892, 9.412, 8.73], ["Mo", -0.533, 10.084, 6.5], ["Mo", 1.828, 11.429, 6.5], ["Mo", -1.022, 12.773, 6.5], ["Mo", 3.786, 0.672, 6.5], ["Mo", 0.936, 2.017, 6.5], ["Mo", 3.297, 3.361, 6.5], ["Mo", 0.446, 4.706, 6.5], ["Mo", 2.807, 6.05, 6.5], ["Mo", -0.043, 7.395, 6.5], ["Mo", 2.318, 8.74, 6.5], ["Mo", 2.977, 2.884, 27.141], ["Mo", 0.127, 4.229, 27.141], ["Mo", 2.488, 5.573, 27.141], ["Mo", -0.362, 6.918, 27.141], ["Mo", 1.998, 8.262, 27.141], ["Mo", -0.852, 9.607, 27.141], ["Mo", 1.509, 10.951, 27.141], ["Mo", -1.341, 12.296, 27.141], ["Mo", 3.467, 0.195, 27.141], ["Mo", 0.617, 1.54, 27.141], ["Mo", 1.552, 3.556, 29.372], ["Mo", 3.913, 4.901, 29.372], ["Mo", 1.063, 6.246, 29.372], ["Mo", 3.424, 7.59, 29.372], ["Mo", 0.573, 8.935, 29.372], ["Mo", 2.934, 10.279, 29.372], ["Mo", 0.084, 11.624, 29.372], ["Mo", 2.445, 12.968, 29.372], ["Mo", 2.042, 0.867, 29.372], ["Mo", 4.403, 2.212, 29.372], ["Mo", 4.301, 1.137, 15.5], ["Mo", 1.727, 2.631, 15.514], ["Mo", 4.407, 4.136, 15.501], ["Mo", 1.922, 5.693, 15.513], ["Mo", -0.552, 7.197, 15.484], ["Mo", 2.062, 8.688, 15.46], ["Mo", -0.605, 10.176, 15.465], ["Mo", 1.934, 11.644, 15.48], ["Mo", -0.732, 13.114, 15.488], ["Mo", 0.423, 12.116, 13.212], ["Mo", 0.066, 0.001, 13.192], ["Mo", 2.46, 1.334, 13.176], ["Mo", -0.384, 2.677, 13.176], ["Mo", 1.925, 4.028, 13.181], ["Mo", 4.198, 5.393, 13.138], ["Mo", 1.303, 6.743, 13.147], ["Mo", 3.654, 8.083, 13.176], ["Mo", 0.82, 9.427, 13.203], ["Mo", 3.222, 10.773, 13.215], ["Mo", 1.822, 11.423, 10.962], ["Mo", -1.016, 12.763, 10.96], ["Mo", 3.8, 0.658, 10.958], ["Mo", 0.951, 2.006, 10.957], ["Mo", 3.311, 3.355, 10.948], ["Mo", 0.46, 4.708, 10.946], ["Mo", 2.807, 6.062, 10.945], ["Mo", -0.059, 7.414, 10.94], ["Mo", 2.296, 8.751, 10.947], ["Mo", -0.548, 10.088, 10.958], ["N", 2.845, 10.143, 16.735], ["N", 0.194, 11.633, 16.76], ["N", 2.768, 13.115, 16.783], ["N", 2.598, 1.133, 16.791], ["N", 0.032, 2.599, 16.777], ["N", 2.711, 4.084, 16.738], ["N", 0.187, 5.578, 16.69], ["N", 2.882, 7.128, 16.675], ["N", 0.272, 8.654, 16.7], ["Ti", -1.506, 8.605, 17.889], ["Ti", 1.088, 10.101, 17.918], ["Ti", -1.539, 11.605, 17.95], ["Ti", 1.055, 13.101, 17.978], ["Ti", 0.902, 1.149, 18.021], ["Ti", 3.545, 2.634, 17.98], ["Ti", 0.998, 4.13, 17.935], ["Ti", 3.662, 5.627, 17.889], ["Ti", 1.093, 7.112, 17.849], ["N", -0.645, 10.074, 19.108], ["N", 1.915, 11.563, 19.133], ["N", -0.723, 13.052, 19.169], ["N", 4.323, 1.132, 19.193], ["N", 1.808, 2.683, 19.18], ["N", -0.716, 4.177, 19.132], ["N", 1.963, 5.662, 19.092], ["N", -0.603, 7.129, 19.078], ["N", 1.993, 8.592, 19.085], ["Mo", 2.546, 1.064, 20.386], ["Mo", 0.072, 2.567, 20.356], ["Mo", 2.798, 4.125, 20.368], ["Mo", 0.268, 5.63, 20.355], ["Mo", 2.906, 7.124, 20.369], ["Mo", 0.281, 8.593, 20.381], ["Mo", 2.826, 10.063, 20.389], ["Mo", 0.154, 11.53, 20.404], ["Mo", 2.698, 13.019, 20.409], ["Mo", 0.696, 1.52, 22.723], ["Mo", 3.013, 2.869, 22.733], ["Mo", 0.075, 4.235, 22.689], ["Mo", 2.382, 5.586, 22.694], ["Mo", -0.462, 6.929, 22.693], ["Mo", 1.932, 8.262, 22.678], ["Mo", -0.872, 9.592, 22.658], ["Mo", 1.54, 10.936, 22.655], ["Mo", -1.268, 12.281, 22.667], ["Mo", 3.556, 0.179, 22.693], ["Mo", 4.404, 2.2, 24.926], ["Mo", 1.539, 3.555, 24.925], ["Mo", 3.898, 4.907, 24.922], ["Mo", 1.047, 6.257, 24.913], ["Mo", 3.409, 7.604, 24.913], ["Mo", 0.567, 8.946, 24.91], ["Mo", 2.94, 10.285, 24.909], ["Mo", 0.099, 11.621, 24.912], ["Mo", 2.466, 12.957, 24.923], ["Mo", 2.058, 0.849, 24.931]]}, "run_times": ["r²SCAN relaxation of a bulk crystal, in our DFT code, 2 runs (1 to 2 atoms): 5 s each on 8 vCPUs (AMD EPYC).", "r²SCAN relaxation of the bulk crystals on their common plane lattice, in our DFT code (2 atoms): 82 s on 8 vCPUs (AMD EPYC).", "search for the stack's forms with the learned potentials PET-MAD-XS and PET-MAD, 2 runs (125 atoms): 854 to 1,366 s each on 16 vCPUs (AMD EPYC).", "r²SCAN relaxation of the stack, in our DFT code (125 atoms): 36 s on one H200.", "r²SCAN single point of a strained bulk crystal, in our DFT code (1 atoms): 53 s on 8 vCPUs (AMD EPYC).", "r²SCAN single point, in our DFT code, 3 runs (50 to 125 atoms): 37 to 67 s each on one H200.", "r²SCAN relaxation of one of the parted halves, in our DFT code, 2 runs (50 to 76 atoms): 9 to 18 s each on one H200.", "PBEsol relaxation of a bulk crystal, in our DFT code (1 atoms): 5 s on 8 vCPUs (AMD EPYC).", "PBEsol single point, in our DFT code, 3 runs (50 to 125 atoms): 21 to 43 s each on one H200.", "RPBE relaxation of a bulk crystal, in our DFT code (1 atoms): 5 s on 8 vCPUs (AMD EPYC).", "RPBE single point, in our DFT code, 3 runs (50 to 125 atoms): 17 to 37 s each on one H200.", "PBEsol single point of a strained bulk crystal, in our DFT code (1 atoms): 25 s on 16 vCPUs (AMD EPYC).", "RPBE single point of a strained bulk crystal, in our DFT code (1 atoms): 23 s on 16 vCPUs (AMD EPYC).", "r²SCAN transmission in our DFT code (225 atoms): 111 s on one H200.", "PBEsol transmission in our DFT code (225 atoms): 246 s on one H100.", "LAK transmission in our DFT code (225 atoms): 129 s on one H200."]}